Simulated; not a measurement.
{"case": "P in place of As at the interface of In₀.₅Al₀.₅As on In₀.₅Ga₀.₅As(001)", "method": "The results below are calculated by density functional theory, and not measured. Each follows the name of its functional. The learned potential PET-MAD relaxed 72 starting structures. From its lowest, r²SCAN in our DFT code (PAW, 500 eV, Gaussian smearing of 0.1 eV) relaxed 6 to 0.02 eV/Å on a shifted 3×3 k-mesh, and gave the listed sites' values on 5×5. The cell keeps the clean superlattice's size. HSE06, also in our DFT code, ran on the whole cell at r²SCAN's structures. Its value is its difference from r²SCAN on 2×2, added to r²SCAN's. Taking that on 2×2 with another shift instead moves the energies and shifts that are given by up to 0.01 eV. Band edges are the bulk crystal's in the same functional, placed in the cell by the potential at its atoms. For the lower density, only each region's lowest site, and any undistorted rival of a distorted one, were relaxed again by r²SCAN in a wider cell, with spin where they had it and values on 3×3. The meshes leave a change of under about 0.03 eV between the densities unresolved. A site has spin only where a moment is given. Nothing has spin–orbit coupling.", "check_against_measurements": "Eight partition energies, of B, P and As between Si or Ge and SiGe and of Be and Zn at junctions on GaAs and InP, were compared with values worked out from measured concentrations, after scaling to the measured alloy where that differed. r²SCAN had the preferred side right in all eight and missed them by 0.05 eV (root mean square), and HSE06 by 0.07 eV, against 0.12 eV for guessing no preference. Arsenic was tested only against Ge, and the values on Si are means over two ordered alloys, of which that with 25% Ge gave P no preference. No measurement tested the segregation energies to the interface itself, the shifts, the offsets, any interstitial, any other dopant or host, or any other sort of junction.", "numerical_checks": "In 13 cases at such junctions, r²SCAN single points in VASP came within 0.02 eV of our DFT code's for one segregation energy each and any shift, and a finer k-mesh moved those by up to 0.02 eV. A longer search found no lower site for that energy. In eight more, with Li, Na, Cu, Br, Tl, Pb, Sc and Cd, r²SCAN in VASP came within 0.03 eV.", "limits": "This is one ordered interface at 0 K, with one dopant atom in each cell. It has no steps, dislocations, vacancies, clusters or second phases, which can dominate a real sample, and nothing tests whether so much of the dopant would dissolve.", "interface": "Calculated figures here are r²SCAN's, unless another method is named. The cell is a coherent (001) superlattice of 29 Å of In₀.₅Ga₀.₅As and 29 Å of In₀.₅Al₀.₅As, in the zinc-blende structure, at r²SCAN's lattice constant of In₀.₅Ga₀.₅As (a = 5.890 Å). The In₀.₅Al₀.₅As is stretched by 0.1% in the plane. The In₀.₅Ga₀.₅As is an ordered stand-in for the random alloy, in which every As has two In and two Ga neighbours. Its cations have the CuAu order, along an axis in the interface's plane. The In₀.₅Al₀.₅As is an ordered stand-in for the random alloy, in which every As has two In and two Al neighbours. Its cations have the CuAu order, along an axis in the interface's plane. The two crystals share a plane of As at each interface, which is counted with the crystal below it. The atoms and the period were relaxed in r²SCAN from the ideal lattice's sites. No intermixed or stepped interface was tried, and there are no dislocations.", "definitions": "The segregation energy is that of the cell with P on the lowest site found at the interface, less that with it on the lowest found in one side's interior, both in place of As. It is negative where the dopant prefers the interface, which reaches from about 3.7 Å under the boundary to 3.7 Å over it. The boundary is the height at which In₀.₅Ga₀.₅As, below, meets In₀.₅Al₀.₅As. The energies in sites count from that lowest site at the interface. Every cell is neutral and has one dopant, so in an interior too the dopants form a sheet. Its carriers can pass to the other side, 1 to 2 nm away, so that reference isn't a bulk crystal's at a set Fermi level. The shift is the rise that the dopant gives to the bands of In₀.₅Al₀.₅As against those of In₀.₅Ga₀.₅As, from the electrostatic potential at each side's deep atoms, followed along its slope to the boundary. Only one of the cell's two interfaces is doped. An offset is the edge of In₀.₅Al₀.₅As less that of In₀.₅Ga₀.₅As. It wasn't tried in place of In, Ga or Al or as an interstitial, where it may lie lower.", "dopant_density_in_1e14_per_cm2": 1.44, "segregation_energy_eV": {"from the interior of In₀.₅Ga₀.₅As": {"r2SCAN": -0.06, "HSE06": -0.06}, "from the interior of In₀.₅Al₀.₅As": {"r2SCAN": 0.0, "HSE06": 0.0}}, "band_offset_shift_eV": {"r2SCAN": 0.0, "HSE06": 0.0}, "lowest_site_at_the_interface": {"relaxed_in": "r2SCAN", "place": "the second atomic layer of In₀.₅Al₀.₅As", "sort": "in place of As", "height_over_the_boundary_A": 2.9, "neighbours": "2 Al at 2.41 Å and 2 In at 2.57 Å", "replaces_atom": 85}, "partition_energy_eV": {"inside In₀.₅Al₀.₅As less inside In₀.₅Ga₀.₅As": {"r2SCAN": -0.06, "HSE06": -0.06}}, "band_offsets_eV": {"r2SCAN": {"clean": {"valence": -0.21, "conduction": 0.67}, "doped": {"valence": -0.21, "conduction": 0.67}}, "HSE06": {"clean": {"valence": -0.21, "conduction": 0.61}, "doped": {"valence": -0.21, "conduction": 0.61}}}, "at_a_lower_density_in_r2SCAN": {"dopant_density_in_1e14_per_cm2": 0.72, "segregation_energy_eV": {"from the interior of In₀.₅Ga₀.₅As": -0.06, "from the interior of In₀.₅Al₀.₅As": 0.0}, "band_offset_shift_eV": 0.0, "neighbours_at_the_interface": "2 Al at 2.41 Å and 2 In at 2.57 Å"}, "sites": [{"relaxed_in": "r2SCAN", "place": "the interior of In₀.₅Ga₀.₅As", "sort": "in place of As", "height_over_the_boundary_A": -14.7, "neighbours": "2 Ga at 2.41 to 2.42 Å and 2 In at 2.56 Å", "replaces_atom": 37, "counts_as_the_interface": false, "energy_eV": {"r2SCAN": 0.06, "HSE06": 0.06}}, {"relaxed_in": "r2SCAN", "place": "the seventh atomic layer of In₀.₅Ga₀.₅As", "sort": "in place of As", "height_over_the_boundary_A": -8.8, "neighbours": "2 Ga at 2.41 to 2.42 Å and 2 In at 2.56 Å", "replaces_atom": 53, "counts_as_the_interface": false, "energy_eV": {"r2SCAN": 0.06}}, {"relaxed_in": "r2SCAN", "place": "the third atomic layer of In₀.₅Ga₀.₅As", "sort": "in place of As", "height_over_the_boundary_A": -2.9, "neighbours": "2 Ga at 2.41 Å and 2 In at 2.56 Å", "replaces_atom": 69, "counts_as_the_interface": true, "energy_eV": {"r2SCAN": 0.05}, "band_offset_shift_eV": {"r2SCAN": 0.0}}, {"relaxed_in": "r2SCAN", "place": "the first atomic layer of In₀.₅Ga₀.₅As", "sort": "in place of As", "height_over_the_boundary_A": 0.0, "neighbours": "1 Al at 2.41 Å, 1 Ga at 2.42 Å and 2 In at 2.57 Å", "replaces_atom": 77, "counts_as_the_interface": true, "energy_eV": {"r2SCAN": 0.03, "HSE06": 0.03}, "band_offset_shift_eV": {"r2SCAN": 0.0, "HSE06": 0.0}}, {"relaxed_in": "r2SCAN", "place": "the second atomic layer of In₀.₅Al₀.₅As", "sort": "in place of As", "height_over_the_boundary_A": 2.9, "neighbours": "2 Al at 2.41 Å and 2 In at 2.57 Å", "replaces_atom": 85, "counts_as_the_interface": true, "energy_eV": {"r2SCAN": 0.0, "HSE06": 0.0}, "band_offset_shift_eV": {"r2SCAN": 0.0, "HSE06": 0.0}}, {"relaxed_in": "r2SCAN", "place": "the interior of In₀.₅Al₀.₅As", "sort": "in place of As", "height_over_the_boundary_A": 14.7, "neighbours": "2 Al at 2.41 Å and 2 In at 2.57 Å", "replaces_atom": 117, "counts_as_the_interface": false, "energy_eV": {"r2SCAN": 0.0, "HSE06": 0.0}}], "change_in_an_electrons_potential_energy": {"about": "In r²SCAN, with the dopant on that lowest site: the median over the other atoms in slices of 4 Å, against the deep atoms of In₀.₅Ga₀.₅As.", "height_over_the_boundary_A": [-26, -22, -18, -14, -10, -6, -2, 1, 6, 10, 14, 18, 22, 26, 29], "eV": [0.0, 0.0, 0.0, 0.0, 0.0, 0.0, 0.0, 0.0, 0.0, 0.0, 0.0, 0.0, 0.0, 0.0, 0.0]}, "structures": {"about": "Cartesian positions in Å, both relaxed in r²SCAN. The doped one has the lowest site at the interface, and began from PET-MAD's relaxed structure. Atoms count from 1.", "cell": [[8.3297, 0.0, 0.0], [0.0, 8.3297, 0.0], [0.0, 0.0, 58.8056]], "boundary_z": 28.64, "clean": ["In -0.001 0.000 0.704", "In 4.164 4.165 0.704", "Ga 4.164 0.000 0.711", "Ga -0.001 4.165 0.711", "As 2.163 -0.084 2.178", "As 6.328 4.081 2.178", "As 6.165 0.085 2.178", "As 2.000 4.249 2.178", "In 2.082 2.082 3.646", "In 6.247 6.247 3.646", "Ga 2.082 6.247 3.648", "Ga 6.247 2.082 3.648", "As 4.247 1.999 5.118", "As 0.082 6.164 5.118", "As 4.082 6.330 5.118", "As -0.083 2.166 5.118", "In -0.001 0.000 6.588", "In 4.164 4.165 6.588", "Ga 4.164 0.000 6.588", "Ga -0.001 4.165 6.588", "As 2.165 -0.083 8.059", "As 6.330 4.082 8.059", "As 6.164 0.083 8.059", "As 1.999 4.248 8.059", "In 2.082 2.082 9.529", "In 6.247 6.247 9.529", "Ga 2.082 6.247 9.529", "Ga 6.247 2.082 9.529", "As 4.247 1.999 11.000", "As 0.082 6.164 11.000", "As 4.081 6.330 11.000", "As -0.084 2.165 11.000", "In 0.000 0.000 12.470", "In 4.164 4.165 12.470", "Ga 4.164 0.000 12.470", "Ga -0.001 4.165 12.470", "As 2.165 -0.083 13.941", "As 6.330 4.082 13.941", "As 6.164 0.083 13.941", "As 1.999 4.248 13.941", "In 2.082 2.082 15.411", "In 6.247 6.247 15.411", "Ga 2.082 6.247 15.411", "Ga 6.247 2.082 15.411", "As 4.247 1.999 16.882", "As 0.082 6.164 16.882", "As 4.081 6.330 16.882", "As -0.084 2.165 16.882", "In -0.001 0.000 18.353", "In 4.164 4.165 18.353", "Ga 4.164 0.000 18.352", "Ga -0.001 4.165 18.352", "As 2.165 -0.083 19.823", "As 6.330 4.082 19.823", "As 6.164 0.083 19.823", "As 1.999 4.248 19.823", "In 2.082 2.083 21.294", "In 6.247 6.247 21.294", "Ga 2.082 6.247 21.293", "Ga 6.247 2.082 21.293", "As 4.248 2.000 22.764", "As 0.083 6.165 22.764", "As 4.081 6.330 22.764", "As -0.084 2.165 22.764", "In -0.001 0.000 24.235", "In 4.164 4.165 24.235", "Ga 4.164 0.000 24.233", "Ga -0.001 4.165 24.233", "As 2.166 -0.081 25.704", "As 6.331 4.083 25.704", "As 6.162 0.082 25.704", "As 1.997 4.246 25.704", "In 2.082 2.083 27.178", "In 6.247 6.247 27.178", "Ga 2.082 6.247 27.171", "Ga 6.247 2.082 27.170", "As 4.251 1.997 28.646", "As 0.086 6.162 28.646", "As 4.077 6.333 28.646", "As -0.088 2.168 28.646", "In -0.001 0.000 30.116", "In 4.164 4.165 30.116", "Al 4.164 0.000 30.113", "Al -0.001 4.165 30.113", "As 2.172 -0.088 31.584", "As 6.337 4.077 31.584", "As 6.156 0.088 31.584", "As 1.992 4.253 31.585", "In 2.082 2.082 33.056", "In 6.247 6.247 33.056", "Al 2.082 6.247 33.054", "Al 6.247 2.082 33.054", "As 4.254 1.994 34.525", "As 0.089 6.158 34.525", "As 4.074 6.337 34.525", "As -0.091 2.172 34.525", "In -0.001 0.000 35.995", "In 4.164 4.165 35.995", "Al 4.164 0.000 35.994", "Al -0.001 4.165 35.994", "As 2.171 -0.089 37.464", "As 6.336 4.076 37.464", "As 6.157 0.089 37.465", "As 1.992 4.254 37.465", "In 2.082 2.083 38.934", "In 6.247 6.247 38.934", "Al 2.082 6.248 38.934", "Al 6.247 2.083 38.934", "As 4.254 1.994 40.404", "As 0.089 6.158 40.404", "As 4.075 6.337 40.404", "As -0.090 2.172 40.404", "In -0.001 0.000 41.874", "In 4.164 4.165 41.874", "Al 4.164 0.000 41.874", "Al -0.001 4.165 41.874", "As 2.171 -0.089 43.344", "As 6.336 4.076 43.344", "As 6.157 0.090 43.344", "As 1.993 4.254 43.344", "In 2.082 2.083 44.813", "In 6.247 6.248 44.813", "Al 2.082 6.248 44.814", "Al 6.247 2.083 44.814", "As 4.253 1.993 46.283", "As 0.089 6.158 46.283", "As 4.075 6.337 46.283", "As -0.090 2.172 46.283", "In -0.001 0.000 47.753", "In 4.164 4.165 47.753", "Al 4.164 0.000 47.753", "Al -0.001 4.165 47.753", "As 2.171 -0.089 49.223", "As 6.336 4.076 49.223", "As 6.158 0.090 49.223", "As 1.993 4.255 49.223", "In 2.082 2.083 50.692", "In 6.247 6.248 50.692", "Al 2.082 6.248 50.693", "Al 6.247 2.083 50.693", "As 4.253 1.993 52.163", "As 0.088 6.158 52.163", "As 4.075 6.337 52.163", "As -0.090 2.172 52.163", "In -0.001 0.000 53.631", "In 4.164 4.165 53.631", "Al 4.164 0.000 53.634", "Al -0.001 4.165 53.634", "As 2.170 -0.090 55.103", "As 6.334 4.075 55.103", "As 6.159 0.090 55.103", "As 1.994 4.255 55.103", "In 2.082 2.083 56.571", "In 6.247 6.248 56.571", "Al 2.082 6.248 56.575", "Al 6.247 2.083 56.575", "As 4.250 1.996 58.042", "As 0.085 6.160 58.042", "As 4.079 6.334 58.042", "As -0.086 2.170 58.042"], "doped": ["In 0.006 0.007 0.703", "In 4.171 4.172 0.703", "Ga 4.171 0.008 0.710", "Ga 0.006 4.172 0.710", "As 2.170 -0.075 2.178", "As 6.335 4.090 2.178", "As 6.172 0.093 2.178", "As 2.007 4.258 2.178", "In 2.088 2.092 3.648", "In 6.252 6.256 3.648", "Ga 2.088 6.257 3.650", "Ga 6.253 2.092 3.650", "As 4.253 2.010 5.121", "As 0.088 6.175 5.121", "As 4.087 6.341 5.121", "As -0.077 2.176 5.121", "In 0.005 0.011 6.592", "In 4.169 4.176 6.593", "Ga 4.170 0.011 6.593", "Ga 0.005 4.176 6.593", "As 2.170 -0.070 8.065", "As 6.335 4.095 8.064", "As 6.169 0.096 8.064", "As 2.004 4.261 8.064", "In 2.086 2.096 9.536", "In 6.251 6.260 9.536", "Ga 2.087 6.260 9.536", "Ga 6.252 2.095 9.536", "As 4.252 2.014 11.008", "As 0.087 6.179 11.008", "As 4.086 6.345 11.008", "As -0.079 2.180 11.008", "In 0.003 0.015 12.479", "In 4.169 4.180 12.479", "Ga 4.168 0.015 12.479", "Ga 0.003 4.180 12.480", "As 2.169 -0.066 13.951", "As 6.334 4.099 13.952", "As 6.168 0.100 13.951", "As 2.003 4.265 13.951", "In 2.085 2.099 15.422", "In 6.250 6.265 15.423", "Ga 2.086 6.264 15.423", "Ga 6.250 2.099 15.423", "As 4.250 2.017 16.895", "As 0.086 6.184 16.895", "As 4.084 6.349 16.895", "As -0.080 2.183 16.895", "In 0.004 0.019 18.368", "In 4.167 4.183 18.365", "Ga 4.167 0.018 18.368", "Ga 0.003 4.183 18.365", "As 2.168 -0.064 19.843", "As 6.333 4.102 19.836", "As 6.167 0.102 19.838", "As 2.002 4.267 19.837", "In 2.085 2.104 21.312", "In 6.250 6.266 21.309", "Ga 2.085 6.263 21.313", "Ga 6.250 2.102 21.308", "As 4.252 2.021 22.781", "As 0.083 6.180 22.783", "As 4.087 6.346 22.783", "As -0.083 2.186 22.782", "In 0.006 0.019 24.250", "In 4.176 4.182 24.259", "Ga 4.168 0.019 24.248", "Ga -0.003 4.182 24.258", "As 2.172 -0.067 25.718", "As 6.334 4.097 25.744", "As 6.168 0.095 25.718", "As 2.002 4.261 25.719", "In 2.085 2.097 27.190", "In 6.247 6.273 27.208", "Ga 2.091 6.261 27.186", "Ga 6.251 2.080 27.202", "As 4.244 1.987 28.670", "As 0.099 6.176 28.663", "As 4.072 6.348 28.672", "As -0.074 2.166 28.672", "In 0.045 0.001 30.152", "In 4.165 4.164 30.118", "Al 4.124 0.002 30.162", "Al 0.006 4.174 30.121", "P 2.178 -0.085 31.585", "As 6.339 4.085 31.585", "As 6.165 0.090 31.581", "As 1.997 4.254 31.588", "In 2.093 2.045 33.022", "In 6.253 6.256 33.058", "Al 2.096 6.297 33.003", "Al 6.258 2.085 33.044", "As 4.257 1.987 34.503", "As 0.114 6.165 34.495", "As 4.070 6.346 34.506", "As -0.072 2.161 34.503", "In 0.005 -0.006 35.980", "In 4.156 4.165 35.966", "Al 4.171 0.002 35.981", "Al 0.015 4.166 35.961", "As 2.177 -0.090 37.450", "As 6.341 4.076 37.426", "As 6.164 0.088 37.450", "As 1.995 4.252 37.448", "In 2.089 2.081 38.919", "In 6.253 6.240 38.911", "Al 2.090 6.246 38.918", "Al 6.254 2.087 38.911", "As 4.263 1.995 40.386", "As 0.094 6.155 40.385", "As 4.085 6.334 40.387", "As -0.084 2.173 40.386", "In 0.005 -0.001 41.854", "In 4.172 4.164 41.860", "Al 4.174 -0.001 41.855", "Al 0.007 4.164 41.858", "As 2.178 -0.090 43.324", "As 6.344 4.075 43.330", "As 6.165 0.089 43.328", "As 2.000 4.253 43.329", "In 2.089 2.080 44.798", "In 6.255 6.247 44.800", "Al 2.090 6.248 44.798", "Al 6.255 2.082 44.800", "As 4.261 1.993 46.270", "As 0.097 6.159 46.270", "As 4.082 6.338 46.270", "As -0.082 2.172 46.270", "In 0.007 0.000 47.742", "In 4.171 4.165 47.741", "Al 4.172 0.001 47.742", "Al 0.007 4.165 47.741", "As 2.179 -0.088 49.213", "As 6.343 4.077 49.212", "As 6.165 0.091 49.213", "As 2.000 4.256 49.212", "In 2.089 2.084 50.684", "In 6.254 6.249 50.683", "Al 2.089 6.249 50.684", "Al 6.254 2.085 50.684", "As 4.261 1.996 52.155", "As 0.096 6.161 52.155", "As 4.083 6.341 52.155", "As -0.082 2.176 52.155", "In 0.006 0.004 53.625", "In 4.171 4.169 53.625", "Al 4.171 0.004 53.627", "Al 0.006 4.169 53.627", "As 2.176 -0.085 55.098", "As 6.341 4.080 55.098", "As 6.166 0.095 55.098", "As 2.001 4.260 55.098", "In 2.089 2.088 56.567", "In 6.253 6.253 56.567", "Al 2.089 6.253 56.571", "Al 6.254 2.088 56.571", "As 4.257 2.003 58.039", "As 0.092 6.167 58.039", "As 4.086 6.342 58.039", "As -0.079 2.177 58.039"]}, "run_times": ["r²SCAN relaxation in our DFT code, 7 runs (160 atoms): 386 to 484 s each on 16 vCPUs (AMD EPYC).", "search of the dopant's sites with the learned potential PET-MAD (160 atoms): 237 s on 16 vCPUs (AMD EPYC).", "r²SCAN single point in our DFT code, 11 runs (160 to 320 atoms): 126 to 412 s each on 32 vCPUs (AMD EPYC).", "HSE06 single point in our DFT code, 10 runs (160 atoms): 187 to 235 s each on 32 vCPUs (AMD EPYC).", "r²SCAN single point in our DFT code, 10 runs (160 atoms): 85 to 156 s each on 16 vCPUs (AMD EPYC, Intel Xeon).", "r²SCAN relaxation in our DFT code, 4 runs (320 atoms): 137 to 403 s each on 32 vCPUs (AMD EPYC).", "r²SCAN band edges of a bulk crystal in our DFT code, 4 runs (8 atoms): 7 to 19 s each on 16 vCPUs (AMD EPYC).", "HSE06 band edges of a bulk crystal in our DFT code, 2 runs (8 atoms): 29 to 33 s each on 16 vCPUs (AMD EPYC)."]}